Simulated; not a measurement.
{"film": "amorphous Sn–Zn oxide (Sn:Zn = 1:1)", "defect": "one added H", "series": "Added H atoms in amorphous Sn–Zn oxide (Sn:Zn = 1:1), from site to site", "method": "Plane-wave PAW DFT in our DFT code, at the one k-point (¼, ¼, ¼) and at the film's own fixed lattice. r²SCAN found the structures, with the middle of a smooth cutoff at 330 eV in the searches and then at 540 eV. HSE06, DD-PBE0 and HISS are single points at those structures, at 510 eV. DD-PBE0 has 1/ε∞ = 0.263 of exact exchange, by the film's calculated ε∞, and HISS is a double range-separated hybrid. An even number of electrons was relaxed without spin, and then tested for a lower magnetic state in r²SCAN, but in the hybrids only at saddles with a narrow gap. \"HSE06, relaxed\" is no single point, but has each structure converged again in HSE06. At each charge DFT relaxed starting structures about the site, and for a full shell that stayed there a learned potential proposed more. The lowest form at the site was taken, which needn't be the lowest in the cell. Where hops were searched, it then settled, step by step, into any lower minimum that it reaches with its electrons kept, either over less than 0.2 eV or, if that minimum is no hop away, by a way no higher than its lowest hop. Values are for the settled form unless they say otherwise. H was searched throughout one sphere, of radius 3.5 Å about an O, so its forms lie at different places. At +1 it's a hydroxyl. At −1 it was searched as H⁻ on metal, and separately as a hydroxyl beside two electrons that metals trap within 4.2 Å of the H, and a level takes the lower of those in each method unless it says otherwise. That second search mostly began by drawing two metals together as the O between them made way, or by making room for a lone pair on any Sn, Sb or Ge. It had no learned potential, hops or settling, so how fast its form arises is unknown, and charge 0 wasn't started from it. A formation energy has the Fermi level at the conduction edge, counts O from ½O₂ and H from ½H₂ at rest, and has Kumagai and Oba's correction for a charge's images. A level (q/q′) is the Fermi level at which those charges tie. Levels are counted from the same method's conduction edge in the perfect cell, with its atoms at rest, so a negative one is in the gap and a positive one in the band. That edge is at Γ, from a 2×2×2 mesh. Electrons that spread over more than a quarter of the atoms are the band's, and give no value. Atoms' shares and charges, lengths and harmonic wavenumbers are r²SCAN's. A free energy adds the ideal gas and three modes for each atom that comes or goes, and no other change in the film's vibrations or edges. To see whether the glass itself had relaxed, each full shell's form was undone, with any missing O put back in the best of up to 25 holes. A form one hop away wasn't, and may include such a gain. It's the end of one of the lowest few hops, and others may end lower. A metal counts as bonded to O and to H within 2.6 and 2.35 Å for Sn and 2.5 and 2.25 Å for Zn. A bond to O is broken or made if it passes that by 0.15 Å on both sides. Coordinates are in Å from the O, the vacant site, the H or the middle of two H.", "film's_making": "The film is modelled by 6 cubic and periodic cells of 155 atoms, with no surface and no hydrogen of their own. They're fully oxidised (Sn at +4, Zn at +2), so no cation dopes them, and they have no carriers. A learned potential cooled each from a melt, at 30 K/ps from 1,900 to 700 K, at no pressure. Its cations began mixed at random, and cells so small can't show whether they would separate. r²SCAN relaxed the cells to zero pressure, though a cube keeps a shear stress, mostly of 1 to 2 GPa, and aged them: it put a vacancy (neutral, and +2) or a proton at each O, or a hydride beside each metal atom, relaxed, undid that and relaxed again, and kept forms that were over 0.04 eV lower with no O–O or metal–metal bond. A wider search can still find lower ones. A sputtered or ALD film isn't made so, and its structure may differ.", "known_errors": "A random sample of defects was repeated, across some tens of amorphous oxides of In or Sn with various other cations. At the same structures, 34 r²SCAN levels differed in VASP by 0.03 eV, and 70 formation energies by 0.05 (root mean squares; 2 and 4% of the gap). From each method's conduction edge, 136 levels lay on average 0.53 eV higher in r²SCAN than in the RPA with G₀W₀'s edge, and 0.38 higher in HSE06 (20 and 14% of G₀W₀'s gap). DD-PBE0's and HISS's differed from the RPA's by 2 and 4% of it (root mean squares), though their gaps are 19 and 23% wider. None of those was a one-electron level, or that of a hydroxyl's own search. At 16 sites in ten oxides with other cations than In, Ga and Zn, about 50% more starts were added to r²SCAN's search for a hydroxyl at −1. Fourteen kept their energy within 0.05 eV. One came out 0.09 eV higher, and one 0.74 lower, which lowers its level by about a third of r²SCAN's gap. The following tests are of the same methods in amorphous In–Ga–Zn oxides. At 34 sites r²SCAN's search was repeated with twice the effort and another seed. Of their 60 forms, 49 kept their energy within 0.05 eV. Seven came out lower, by up to 0.4 eV (about 30% of r²SCAN's gap), and four higher, by up to 0.75. Forms in five compositions were relaxed again in cells eight times as large, in r²SCAN at the lower cutoff and with no new search. Some bare vacancies then gave their electrons to the band, and fell by 0.4 to 1.5 eV (30% of r²SCAN's gap or more), so the small cell can hold forms that a film wouldn't. They were all three neutral ones whose filled level lay within 0.3 eV of the conduction edge, three of 13 from there to 0.7, and seven of nine at +1 within 0.6, but none of 13 deeper forms. With electrons kept at the defect, 39 levels moved by 0.05 eV (root mean square; 4% of that gap), and 81 formation energies by 0.06, but 20 others, in which more than five atoms move over 0.5 Å, by 0.18 (15%). Those tests were made before the hydroxyl was searched at −1. With about twice the starts its energy stayed within 0.05 eV at 17 of 24 sites, fell at six, by up to 0.3 eV (about 25% of r²SCAN's gap), and rose at one, by 0.4. A site then also starts from the whole cell's other minima, which lowered about one in eight, by a median of 0.3 eV and up to 1.2. Others may be missed by as much. In cells eight times as large, 20 forms with two electrons trapped beside one H were relaxed again too. Five of the nine whose filled level lay over r²SCAN's conduction edge or within 0.3 eV of it gave them to the band, but none of 11 deeper ones. With their electrons kept, their levels moved by 0.05 eV (root mean square; 3% of r²SCAN's gap). With the hydroxyl, 13 r²SCAN levels differed in VASP by 0.02 eV (2% of the gap), and 11 lay on average 0.57 eV over the RPA's, HSE06's 0.36 over, DD-PBE0's 0.04 under and HISS's 0.06 over (19, 12, 1 and 2% of G₀W₀'s gap). The correction for images puts its whole charge at the H, which by a model of two point charges lowers its level by about 0.02 eV.", "lab_check": "Nothing that this method gives for defects in this film has been checked against measurements. Against six measured amorphous oxides with Sn or Mg, HSE06's gaps were on average 31% too narrow, and HISS's and DD-PBE0's 12 and 15% off (root mean squares). What follows is of the same method in oxides of In, Ga and Zn alone. We found no measured thermodynamic level or formation energy of this defect in an amorphous film, so those and their trends with composition are unchecked. r²SCAN and HSE06 make H a shallow donor in crystalline ZnO, In₂O₃ and β-Ga₂O₃, as H or muonium is observed to be, while DD-PBE0 and HISS put its (+1/−1) level 0.3 eV under β-Ga₂O₃'s conduction edge. In dense amorphous InGaZnO₄ each method makes the lowest H⁺ stabler than the lowest H⁻ up to the conduction edge, in all eight cells, and in HSE06 no neutral atom was stable at any of 58 sites, as measured carriers and muons imply. A hydroxyl beside two trapped electrons, which was searched after that check, is stabler than the cell's lowest H⁺ at the edge in one of them in DD-PBE0 and HISS, and in none in r²SCAN or HSE06. With no bar set, H⁻'s filled level there (at the 50 or so sites where it stood out from the valence band) was on average 27% shallower in HSE06 than a measured state that grows with H but may be OH's, and 3 to 6% deeper in HISS and DD-PBE0. Five of hydrogen's harmonic wavenumbers in crystalline ZnO and In₂O₃ were 5.3% from measured ones in r²SCAN (root mean square, with the stretches' anharmonicity taken out), which just misses our bar of 5%. HSE06's gap of amorphous InGaZnO₄ is 21% under measured ones, and DD-PBE0's and HISS's are 8 to 9% over.", "cell": {"atoms": "Sn31 Zn31 O93", "side_Å": 12.45, "film's_density_g/cm³": 6.2}, "site": "cell 3, site 98, an O that was chosen at random, apart from its cell's others", "cell's_gap_eV": {"r²SCAN": 1.31, "HSE06": 2.4, "DD-PBE0": 3.23, "HISS": 3.36, "HSE06, relaxed": 2.47}, "calculated_static_permittivity_in_the_correction": 13.5, "charges": [{"charge": "+1", "starting_structures": "59, of which 13 went to another place or bonding", "hydrogen_is": "a hydroxyl", "hydrogen": [{"nearest_O_Å": 1.043, "next_O_Å": 1.39, "between_those_O_Å": 2.4, "nearest_O's_metals": "Sn at 2.02 Å (5 O), Sn at 2.12 Å (6 O)", "Bader_charge_e": 0.65}], "from_the_chosen_site_Å": 3.25, "film's_change": {"furthest_move": "Zn by 1.72 Å", "move_over_0.5_Å": "2 Zn and 1 O", "bonds_broken": "1 Sn–O and 4 Zn–O", "bonds_made": "6 Zn–O"}, "atoms_within_3.5_Å_xyz": "H 0.00 0.00 0.00; O 0.58 0.24 0.83; O -0.76 -0.73 -0.90; Zn -0.13 -2.40 -0.01; Sn 2.33 -0.78 0.88; Sn -0.41 -0.30 2.62; Zn -1.98 1.60 -1.16; O 0.72 2.07 -1.92; O -1.11 2.70 0.27; Zn -2.69 -1.13 -0.71; O -2.33 -0.71 1.86; O 2.88 -0.35 -1.00; Sn -0.39 -0.75 -2.96; O -0.44 -2.31 2.01; O 1.80 -2.68 0.50; Zn 2.33 1.04 -2.20; O 1.34 2.78 1.36; O 1.60 -0.82 2.89", "H's_wavenumbers_cm⁻¹": [2252, 1303, 1080], "formation_energy_eV": {"r²SCAN": -1.0, "HSE06": -0.72, "DD-PBE0": -0.34, "HISS": -0.12, "HSE06, relaxed": -0.67}, "of_which_the_images'_correction_in_r²SCAN_eV": 0.08, "a_lower_form_one_hop_away": {"hop": "the proton moves to another O", "barrier_in_r²SCAN_eV": 1.23, "formation_energy_eV": {"r²SCAN": -1.1, "HSE06": -0.97, "DD-PBE0": -0.61, "HISS": -0.55, "HSE06, relaxed": -0.91}}, "to_add_for_a_free_energy_eV": {"for its H, against 0.05 bar of H₂": {"100 °C": 0.41}}}, {"charge": "0", "searched_without": "any start from the hydroxyl beside trapped electrons, which with one electron may be a form too, and the lowest", "starting_structures": "2, of which 1 gave electrons to the conduction band", "hydrogen_is": "a hydroxyl", "hydrogen": [{"nearest_O_Å": 0.969, "next_O_Å": 2.29, "between_those_O_Å": 3.07, "nearest_O's_metals": "Sn at 2.15 Å (6 O), Zn at 2.15 Å (4 O)", "Bader_charge_e": 0.57}], "trapped_electrons": {"of_the_highest_filled_level": "Sn with 4 O has 29% (and gains 0.52 e)"}, "from_the_chosen_site_Å": 2.64, "film's_change": {"furthest_move": "O by 0.81 Å", "move_over_0.5_Å": "1 O and 1 Zn", "bonds_broken": "1 Sn–O and 1 Zn–O", "bonds_made": "1 Zn–O"}, "trapped_electrons'_Kohn–Sham_level_eV": {"r²SCAN": -0.27, "HSE06": -0.83, "DD-PBE0": -1.58, "HISS": -1.4, "HSE06, relaxed": -0.93}, "formation_energy_eV": {"r²SCAN": 0.11, "HSE06": 0.14, "DD-PBE0": 0.15, "HISS": 0.27, "HSE06, relaxed": 0.14}}, {"charge": "−1", "searched_as": "H⁻ on metal", "starting_structures": "45, of which 9 went to another place or bonding and 14 gave electrons to the conduction band", "hydrogen_is": "a hydroxyl", "hydrogen": [{"nearest_O_Å": 0.979, "next_O_Å": 2.63, "between_those_O_Å": 2.99, "nearest_O's_metals": "Sn at 2.09 Å (6 O), Zn at 2.10 Å (4 O)", "Bader_charge_e": 0.51}], "trapped_electrons": {"of_the_highest_filled_level": "Sn with 3 O has 25% (and gains 1.01 e)"}, "from_the_chosen_site_Å": 2.66, "film's_change": {"furthest_move": "O by 0.88 Å", "move_over_0.5_Å": "3 O and 1 Zn", "bonds_broken": "2 Sn–O and 1 Zn–O", "bonds_made": "1 Zn–O"}, "atoms_within_3.5_Å_xyz": "H 0.00 0.00 0.00; O 0.75 -0.24 -0.58; Sn -1.56 -0.54 1.54; Zn -0.08 -1.55 -1.99; Sn 2.32 1.03 -0.01; O 0.85 2.24 1.10; O -1.23 -0.09 -2.56; Zn -1.13 2.56 0.73; Zn 2.07 -1.80 1.24; O -0.66 2.29 -1.89; O 2.64 -0.07 1.60; O -2.66 1.57 0.13; O -0.97 -2.53 1.69; Zn -2.48 1.19 -1.79; Sn 0.56 1.26 -3.06; O -1.27 -2.90 -1.30; O 2.08 2.08 -1.79; O 1.32 -0.62 -3.15", "H's_wavenumbers_cm⁻¹": [3377, 1002, 568], "trapped_electrons'_Kohn–Sham_level_eV": {"r²SCAN": -0.53, "HSE06": -1.17, "DD-PBE0": -1.93, "HISS": -1.75, "HSE06, relaxed": -1.25}, "formation_energy_eV": {"r²SCAN": 0.07, "HSE06": -0.21, "DD-PBE0": -0.58, "HISS": -0.6, "HSE06, relaxed": -0.26}, "of_which_the_images'_correction_in_r²SCAN_eV": 0.09, "to_add_for_a_free_energy_eV": {"for its H, against 0.05 bar of H₂": {"100 °C": 0.42}}}, {"charge": "−1", "searched_as": "a hydroxyl beside two trapped electrons", "starting_structures": "127, of which 9 went to another place or bonding, 63 gave electrons to the conduction band and 5 trapped their charge elsewhere in the film, but the structure given came from the searches for H⁻ and its hops", "hydrogen_is": "a hydroxyl", "hydrogen": [{"nearest_O_Å": 0.973, "next_O_Å": 2.48, "between_those_O_Å": 2.83, "nearest_O's_metals": "Sn at 2.06 Å (6 O), Zn at 2.11 Å (5 O), Sn at 2.51 Å (7 O)", "Bader_charge_e": 0.54}], "trapped_electrons": {"of_the_highest_filled_level": "Sn with 3 O has 27% (and gains 1.02 e)"}, "from_the_chosen_site_Å": 2.46, "film's_change": {"furthest_move": "O by 0.94 Å", "move_over_0.5_Å": "4 O and 1 Zn", "bonds_broken": "2 Sn–O and 1 Zn–O", "bonds_made": "2 Zn–O"}, "atoms_within_3.5_Å_xyz": "H 0.00 0.00 0.00; O 0.74 -0.21 -0.60; Sn -1.53 -0.86 1.64; O 0.93 1.94 1.23; Zn 0.06 -1.89 -1.67; Sn 2.42 0.75 0.12; Zn -1.06 2.25 0.84; O -0.62 1.96 -1.80; O -1.13 -0.48 -2.45; O -2.59 1.25 0.24; Zn -2.38 0.81 -1.68; Sn 0.65 0.88 -2.85; Zn 2.00 -2.11 1.33; O 2.68 -0.40 1.70; O 1.23 -2.98 -0.22; O 2.20 1.80 -1.67; O 1.41 -0.99 -3.01", "H's_wavenumbers_cm⁻¹": [3497, 940, 553], "trapped_electrons'_Kohn–Sham_level_eV": {"r²SCAN": -0.54, "HSE06": -1.19, "DD-PBE0": -1.95, "HISS": -1.77, "HSE06, relaxed": -1.28}, "formation_energy_eV": {"r²SCAN": 0.08, "HSE06": -0.21, "DD-PBE0": -0.58, "HISS": -0.61, "HSE06, relaxed": -0.27}, "of_which_the_images'_correction_in_r²SCAN_eV": 0.11, "to_add_for_a_free_energy_eV": {"for its H, against 0.05 bar of H₂": {"100 °C": 0.42}}, "relaxed_at_+1,_in_r²SCAN_at_the_lower_cutoff": {"over_the_form_given_at_+1_eV": 0.56, "film's_furthest_atom_from_its_first_place_Å": 0.67}}], "level_(+1/−1)_from_the_conduction_edge_eV": {"r²SCAN": 0.54, "HSE06": 0.25, "DD-PBE0": -0.12, "HISS": -0.24, "HSE06, relaxed": 0.2}, "that_level_with_each_form_at_−1_eV": {"searched as H⁻ on metal": {"r²SCAN": 0.54, "HSE06": 0.25, "DD-PBE0": -0.12, "HISS": -0.24, "HSE06, relaxed": 0.2}, "searched as a hydroxyl beside two trapped electrons": {"r²SCAN": 0.54, "HSE06": 0.25, "DD-PBE0": -0.12, "HISS": -0.24, "HSE06, relaxed": 0.2}}, "that_level_with_the_lower_forms_one_hop_away_eV": {"r²SCAN": 0.59, "HSE06": 0.38, "DD-PBE0": 0.01, "HISS": -0.03, "HSE06, relaxed": 0.32}, "stable_charge_at_the_conduction_edge,_before_any_hop": {"r²SCAN": "+1", "HSE06": "+1", "DD-PBE0": "−1", "HISS": "−1", "HSE06, relaxed": "+1"}, "those_methods_agree_on_it": false, "notes": ["At charge 0, in r²SCAN, the highest filled level lies over the conduction edge or within 0.6 eV of it, so in a larger cell the band may take its electrons.", "In the first form at −1, it settled outside the places or the bonding that were searched, and the values are for where it went.", "In DD-PBE0, the other charge is the stable one after that hop."], "note_on_the_runs": "A run of rough relaxations has up to four, with the time of all and the steps of the longest.", "run_times": ["rough r²SCAN relaxations of a search, in our DFT code, 68 runs (155 to 156 atoms): 100 to 3,274 s each on 4 vCPUs (AMD EPYC, Intel Xeon).", "relaxations with a learned potential, and not DFT, 2 runs (156 atoms): 7 to 8 s each on one shared H100.", "r²SCAN relaxation and single point, in our DFT code, 5 runs (155 to 156 atoms): 270 to 1,950 s each on 8 vCPUs (AMD EPYC, Intel Xeon).", "single points in HSE06, DD-PBE0, HISS, with the search for lower states, in our DFT code, 5 runs (155 to 156 atoms): 35 to 181 s each on one H100.", "HSE06 relaxation and single point, in our DFT code, 5 runs (155 to 156 atoms): 22 to 59 s each on one H100.", "r²SCAN force constants by finite differences, in our DFT code, 3 runs (156 atoms): 657 to 729 s each on 8 vCPUs (Intel Xeon).", "the molecule H₂ in each method, in our DFT code (2 atoms): 148 s on 8 vCPUs (AMD EPYC).", "single points in r²SCAN, HSE06, DD-PBE0, HISS, with the search for lower states, in our DFT code (155 atoms): 1,880 s on 32 vCPUs (AMD EPYC).", "single points in HSE06, with the search for lower states, in our DFT code (155 atoms): 1,875 s on 32 vCPUs (Intel Xeon)."]}